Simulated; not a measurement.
{"formula": "LaSF", "space_group": "P4/nmm", "property": "electric field gradients and quadrupole couplings", "method": {"name": "r²SCAN", "program": "dft", "known_error": "In our tests on 74 crystals, 83 quadrupole couplings of various elements lay typically 10% from the measured ones, and within 25% four times in five, though small ones can be far off."}, "notes": ["The gradients are for atoms at rest. Vzz is the tensor's principal value of largest size. A coupling is the size of eQVzz/h, for the isotope's tabulated quadrupole moment Q (Stone, IAEA, INDC(NDS)-0833, 2021).", "The remaining notes are on the crystal's structure and ground state.", "The gap in r²SCAN is typically 20 to 30% too narrow, by our tests."], "caution": "The crystal's structure or ground state is in some doubt; see the notes after the results.", "structure": {"origin_choice": 2, "cell": {"a": 4.054, "c": 6.972}, "sites": [["La", "2c", 0.25, 0.25, 0.2299], ["S", "2c", 0.25, 0.25, 0.6517], ["F", "2a", 0.75, 0.25, 0]], "relaxed_in": "r²SCAN", "starting_structure": "a measured one from the Crystallography Open Database"}, "values": {"sites": {"La": {"Vzz_1e21_V_per_m2": 1.42, "asymmetry": 0.0, "Vzz_axis": "along c", "isotope": "139La", "quadrupole_coupling_size_MHz": 7.06, "highest_NQR_line_MHz": 1.51}, "S": {"Vzz_1e21_V_per_m2": -2.38, "asymmetry": 0.0, "isotope": "33S", "quadrupole_coupling_size_MHz": 4.0, "highest_NQR_line_MHz": 2.0}, "F": {"Vzz_1e21_V_per_m2": 0.99, "asymmetry": 0.0}}}, "ground_state": {"method": "r²SCAN", "program": "dft", "energy_above_hull_meV_per_atom": 0, "magnetic_order": "none"}, "notes_on_the_results": {"notes": ["The remaining notes are on the crystal's structure and ground state.", "Learned potentials relaxed some other structures of this formula and put them higher, and DFT didn't calculate them, so one may still be lower."]}, "run_times": {"this_property": ["r²SCAN single point with electric field gradients (6 atoms, 384 k-points): 3 s on 4 vCPUs (AMD EPYC)."]}}